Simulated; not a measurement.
{"formula": "SrN2", "space_group": "P4_2/mnm", "property": "refractive index and optical absorption", "method": {"name": "r²SCAN by independent particles, moved to HSE06's gap, without excitons, local fields, phonons or spin–orbit coupling", "program": "dft", "known_error": "We have no test on magnets, and in our tests on 54 other crystals with direct gaps over 1.2 eV, it missed the refractive index measured below the gap by 3% on average."}, "notes": ["The onsets share the error of HSE06's gap. We have no test on such magnets, and in our tests on 44 magnetic insulators of 3d metals HSE06 missed the measured gap by 0.7 eV on average.", "The remaining notes are on the crystal's structure and ground state.", "r²SCAN makes azides too stable beside N₂. So an azide can seem stable though the real one would release energy by giving off N₂.", "r²SCAN can choose the wrong magnetic order, or give one to a crystal that really has none."], "caution": "Some of these results are doubtful; see the notes after them.", "values": {"refractive_index_at_long_wavelengths": 2.68, "electronic_permittivity": 7.17, "refractive_index_at_589_nm": 3.88, "refractive_index_at_589_nm_by_polarisation": {"across c": 4.19, "along c": 3.16}, "birefringence_at_long_wavelengths": 0.105, "birefringence_at_589_nm": 1.029, "abbe_number": null, "onset_of_direct_absorption_at_1_per_μm_eV": 1.49, "onset_above_band_gap_eV": 0.18, "onset_of_direct_absorption_at_10_per_μm_eV": 1.57, "direct_absorption_at_589_nm_per_μm": 14, "efficiency_of_an_ideal_solar_cell_0.5_μm_thick_by_direct_absorption_percent": 27.2}, "structure": {"cell": {"a": 4.357, "c": 5.277}, "sites": [["Sr", "2a", 0, 0, 0], ["N", "4f", 0.399, 0.399, 0]], "relaxed_in": "r²SCAN", "starting_structure": "a calculated one from the Open Quantum Materials Database"}, "ground_state": {"method": "r²SCAN", "program": "dft", "energy_above_hull_meV_per_atom": 60, "magnetic_order": "antiferromagnetic"}, "notes_on_the_results": {"notes": ["Every transition is moved up by 0.95 eV, which makes the least direct gap 1.49 eV, as in HSE06. The band gap in HSE06 is 1.31 eV, and without phonons nothing is absorbed between the two.", "The transition across r²SCAN's least direct gap is weak: its Kane energy 2|p|²/m is 0.05 eV, as a mean over polarisations (0.03 across c and 0.11 along c). No transition at that point up to 3.0 eV higher has a mean Kane energy of 1 eV. But absorption is strong just above that gap, so the transition across the least direct gap doesn't describe the edge.", "Up to 8 eV, the mean ε₂, smoothed by 0.1 eV, has peaks of 20 at 2.6 eV, 0.96 at 4.9 eV, 4.3 at 5.8 eV and 3.8 at 7.5 eV.", "Light of 589 nm lies above the direct gap, so the index there is the real part of a complex one, which we haven't tested and which can change fast with the wavelength. The mean index rises by 0.5123 from 656 to 486 nm, for an Abbe number of 5.7, which doesn't count, since the crystal absorbs at or near those wavelengths.", "Sunlight (AM1.5G) offers 35.6 mA/cm² above the band gap of 1.31 eV, of which a film 500 nm thick on a mirror, with no reflection at its front, absorbs 29.2 by direct transitions. With only the radiative loss of a perfect absorber with that gap, a film's efficiency would be 27.2%. That is as uncertain as the absorption near the edge.", "The shift exceeds the gap that it corrects, so the strength of the absorption near the edge is uncertain. Where that absorption is strong, the index is uncertain too, even at long wavelengths. In a magnet one shift for all transitions is crude, and those within an ion's own shell, which colour many such crystals, are missing. Its magnetic order, with its orbitals, has less symmetry than the given structure, and so adds to any difference between polarisations. Domains, or warmth, would average that part out. Local fields, which are strong in a molecule or a molecular ion, would lower the index most along its bonds, and can halve the birefringence.", "The remaining notes are on the crystal's structure and ground state.", "The crystal lies 60 meV per atom above another structure of this formula, a measured one (COD 1534678) in space group I4/mmm.", "In r²SCAN, a gap as narrow as this crystal's is often half the real one, or less."]}, "run_times": {"this_property": ["HSE06 single point with band energies (12 atoms, 32 k-points, bands at 5 k-points, spin-polarised): 26 s on 16 vCPUs (Intel Xeon).", "r²SCAN single point with independent-particle optics (12 atoms, 200 k-points, 100-point k-mesh for the optics, 101 bands, k·p interpolation between the k-points, spin-polarised): 1.9 min on 4 vCPUs (Intel Xeon).", "r²SCAN single point with independent-particle optics (12 atoms, 200 k-points, 1 k-point for the optics, 37 empty bands, spin-polarised): 94 s on 4 vCPUs (Intel Xeon).", "Together these used 21 vCPU-minutes."]}}